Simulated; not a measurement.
{"formula": "Bi2O2(SO4)", "space_group": "C2/c", "property": "vacancy", "of": {"defect": "O vacancy", "site": ["O", "8f", 0.0084, 0.246, 0.4006], "charge": 0}, "method": {"name": "r²SCAN supercell, relaxed in a fixed cell", "program": "dft", "known_error": "In 25 pure metals the vacancy's energy was 0.3 eV from the measured one on average and up to 1.1 eV off, and O's in twelve oxides 0.8 eV and up to 1.9; no alloy or metallic compound was checked, and of magnetic compounds only two oxides, whose O vacancies were 0.3 and 0.9 eV too high."}, "notes": ["It is in a supercell of 108 atoms that repeats every 11.2 Å.", "In the compound the chemical potential of O is at most its element's, and wherever it is lower, the vacancy costs less by as much.", "Only the neutral defect was calculated, though in a crystal with a gap a charged one may cost less.", "An element's sites are numbered in the order in which the structure lists them.", "The values leave out spin–orbit coupling.", "The remaining notes are on the crystal's structure and ground state.", "With spin–orbit coupling a gap in r²SCAN is usually too narrow, so it needn't be nearer the real one than the gap without."], "structure": {"cell": {"a": 14.227, "b": 4.229, "c": 8.191, "beta": 106.66}, "sites": [["Bi", "8f", 0.1678, -0.0115, 0.0833], ["S", "4e", 0, 0.4499, 0.25], ["O", "8f", 0.0084, 0.246, 0.4006], ["O", "8f", 0.09, 0.3561, 0.7826], ["O", "8f", 0.248, 0.4735, 0.622]], "relaxed_in": "r²SCAN", "starting_structure": "a calculated one from the Open Quantum Materials Database"}, "values": {"formation_energy_with_its_atom_put_in_its_element_eV": 2.66, "the_same_with_no_atom_moved_eV": 3.15, "element_as": "O₂ molecules", "change_of_net_moment_muB": 0.0}, "ground_state": {"method": "r²SCAN", "program": "dft", "energy_above_hull_meV_per_atom": 0, "magnetic_order": "none"}, "notes_on_the_results": {"notes": ["Of the sites that DFT relaxed, the cheapest is O1.", "Relaxing moves the nearest atom, S, by 0.16 Å inwards.", "The crystal's gap in r²SCAN is 3.34 eV, and the vacancy leaves no level deep in it, and no free electrons or holes. Its filled levels lie up to about 0.1 eV above the valence band, so any electrons that it frees lie there or lower.", "A learned potential (PET-OMat) gave DFT its first guesses. It also pushed the atoms around this vacancy to look for other minima, and the lowest that it reached in that way led DFT to the same energy as another starting structure. Also relaxed: O2, 0.14 eV higher (its largest move is O's 0.19 Å). A further site was relaxed only with that potential, which puts O3 higher, though it can misrank them.", "The remaining notes are on the crystal's structure and ground state.", "Without spin–orbit coupling, a wide gap in r²SCAN of an oxide of Bi is typically within about 10% of the measured edge of absorption."]}, "run_times": {"this_property": ["The learned potential PET-OMat, relaxations of a supercell with a vacancy (107 atoms, 3 defect positions): 3.0 min on 16 vCPUs (AMD EPYC).", "r²SCAN relaxation in a fixed cell, 4 runs (4 k-points): from 40 s (107 atoms, 9 steps) to 53 s (107 atoms, 10 steps) on 16 vCPUs (AMD EPYC), summing to 3.1 min.", "r²SCAN single point, 11 runs: from 10 s (18 atoms, 96 k-points) to 81 s (107 atoms, 16 k-points) on 16 vCPUs (AMD EPYC), summing to 7.2 min.", "r²SCAN single point (18 atoms, 24 k-points): 8 s on 4 vCPUs (AMD EPYC).", "Together these used 3.5 vCPU-hours.", "Its runs, timed or not, include those on the perfect crystal, but not any shared ones behind its element's energy."]}}